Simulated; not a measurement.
{"material": "amorphous SiO₂/largely crystalline HfO₂ with an oxide layer of 50% La and 50% Zr, at 3.6×10¹⁴ cations/cm²", "family": "thinner and thicker dipole layers between amorphous silica and largely crystalline hafnia", "design": {"dopant": "La", "codopant": "Zr", "share": 50, "cations": 4}, "added_cations_1e14_per_cm2": {"La": 1.81, "Zr": 1.81}, "method": "Learned potentials made this structure. NEP89 quenched the two films, and PET-MAD relaxed them, and then, with every mass set to 25 u, melted the middle of the stack at 5000 K, held it at 3200 K for 4.5 ps, cooled it to 1400 K in 9 ps and then to 100 K, and relaxed it. r²SCAN at 500 eV (PAW, Γ point, dipole correction) then relaxed it for up to 12 steps, towards 0.12 eV/Å. Atoms tagged 0 stayed where the potentials put them, and those tagged 2 moved as one body. The undoped stacks' and crystalline oxides' values were calculated beforehand in the DFT code, with the same PAW files. A threshold shift is the vacuum step of a blank, which is the same stack with a layer of HfO₂, less this stack's. The blank's layer has as many cations as this one. What HSE06 adds to the blank is taken from a blank with eight. No cell was tested for whether bonds still join the silica to the hafnia.", "check_against_measurements": "At this dose the method failed its check. With La, Al and Y, mean shifts from the blank were 0.165 V off, where predicting no shift gives 0.166, though the three came out in the measured order. From the stack with no layer, which wasn't the check's zero, they were 0.05 V off. The measured values were interpolated or scaled from other doses, and the other elements and quantities are unchecked at this one. Measured with La alone, in other stacks: −55 mV for each 10¹⁴/cm² (Suarez-Segovia et al., IEEE Electron Device Letters), and −0.35 V from a cap of unknown dose (Sato et al., VLSI Symposium 2008). No measured shift was compared for Zr.", "limits": "There is no silicon channel, gate metal or fixed charge, and the layer was put at the interface by hand. The potentials have no explicit long-range electrostatics. PET-MAD's energies favour large dipoles more than r²SCAN's do, so it probably exaggerates differences between layers. The slab's free faces can set its gap. The melt's height is fixed by an assumed volume for each oxide, which the added thickness mostly repeats.", "note": "This is one small glass. Its step scatters from glass to glass by 0.6 to 1.2 V, depending on the layer, so only the mean of many is a prediction. A state's shares are as the DFT code divides it among the atoms, and another division would give other shares.", "zero_of_the_shifts": "The blank only adds HfO₂ to HfO₂, which should shift nothing, yet its vacuum step lies 0.21 ± 0.05 V from that of the stack with no layer, for an unknown cause. So the zero of these shifts is unsure by about that much, and those from the blank were mostly more negative than the measured ones.", "threshold_shift_of_all_cells_V": {"mean": -0.257, "standard_error": 0.071, "cells": 127, "mean_from_the_stack_with_no_layer": -0.046}, "r2SCAN": {"vacuum_step_hafnia_less_silica_eV": -1.466, "slab_gap_eV": 4.292, "highest_filled_state_shares": {"O": 0.95, "Si": 0.02, "Hf": 0.01, "Zr": 0.01, "La": 0.01}, "lowest_empty_state_shares": {"O": 0.4, "Si": 0.0, "Hf": 0.56, "Zr": 0.03, "La": 0.0}, "threshold_shift_V": -0.453, "largest_force_left_eV_per_angstrom": 0.088, "dopants": {"La": {"effective_coordination_number": 5.0, "oxygen_bond_angstrom": 2.414, "share_of_its_oxygens_on_Si": 0.36, "share_of_its_oxygens_on_Hf": 0.55}, "Zr": {"effective_coordination_number": 3.88, "oxygen_bond_angstrom": 1.985, "share_of_its_oxygens_on_Si": 0.5, "share_of_its_oxygens_on_Hf": 0.5}}, "Si_O_Si_bridges": 42, "oxygens_on_one_Si": 12, "O_O_bonds": 0}, "structure_from_the_learned_potentials": {"cell_angstrom": [10.5, 10.5, 28.0], "elements": "O O O O O O O O Si O Si O O O Si O Si O O Si O Si O O Si Si Si O O O Si O O O Si O Si O O O Si O O O O O O O O Si Si Si Si O Si O O O O Si O O Si O Si O Si O O O Si Si Hf O O Hf Hf O O O O Hf O O O O O Hf O Hf O O O O Hf O O Hf O Hf O Hf O O O O O O Hf O O O O Hf Hf Hf O Hf O O Hf O O O Hf O Hf O O O Hf Hf O O Hf O Hf O O O Hf O Hf O Zr O La O La O Zr O O O O", "tags": "00101010110110110010100000011110010101010110100010100010111100111010101121212222121221211112112121121212221122221211212211212212212211211112121111111111111", "positions_angstrom": [[5.346, 7.885, 5.722], [6.791, 5.822, 6.123], [7.652, 8.819, 12.166], [0.037, 2.566, 6.938], [5.074, 4.659, 11.85], [3.437, 4.273, 8.357], [6.832, 6.444, 12.301], [1.665, 0.792, 5.97], [3.634, 8.975, 11.363], [7.36, 1.539, 10.662], [1.586, 2.216, 6.732], [7.194, 5.044, 10.061], [10.024, 7.857, 11.056], [2.336, 8.826, 7.469], [8.426, 0.912, 9.589], [1.593, 3.294, 10.058], [7.77, 0.373, 6.571], [4.191, 5.452, 6.099], [7.416, 3.676, 12.257], [1.474, 7.513, 7.945], [5.44, 1.886, 12.374], [8.383, 5.905, 6.392], [7.542, 0.557, 8.166], [5.347, 9.317, 7.919], [9.937, 8.491, 6.182], [5.214, 8.133, 9.033], [2.143, 9.734, 6.107], [1.342, 9.533, 17.091], [4.935, 8.35, 12.182], [3.891, 8.438, 9.862], [9.166, 9.118, 11.586], [5.153, 6.782, 8.118], [8.458, 3.424, 8.258], [3.052, 2.417, 12.66], [2.932, 2.97, 9.172], [3.717, 0.07, 11.45], [5.375, 6.476, 6.521], [8.384, 8.623, 14.826], [8.534, 5.994, 8.017], [2.122, 8.542, 11.668], [9.028, 3.075, 6.76], [7.718, 1.452, 13.491], [9.815, 4.546, 10.05], [8.937, 9.77, 6.272], [1.171, 6.275, 12.292], [9.098, 7.178, 5.646], [3.725, 9.862, 5.666], [1.899, 6.135, 7.165], [8.95, 10.036, 10.282], [8.52, 4.809, 9.128], [6.419, 7.918, 11.668], [2.922, 4.879, 6.926], [5.168, 9.394, 6.29], [10.449, 7.977, 7.637], [9.87, 9.226, 14.498], [0.84, 8.941, 5.403], [6.448, 7.967, 10.056], [9.789, 1.834, 9.645], [9.962, 9.618, 12.915], [4.16, 8.64, 14.979], [6.382, 10.398, 5.857], [2.355, 1.893, 8.119], [1.087, 7.385, 11.108], [4.044, 2.313, 10.138], [7.055, 2.054, 12.158], [8.192, 1.866, 6.063], [3.985, 1.63, 11.616], [2.261, 3.598, 6.134], [1.513, 7.125, 9.544], [8.988, 4.465, 5.908], [0.026, 3.093, 10.465], [6.619, 4.944, 11.569], [3.998, 2.48, 22.172], [9.396, 4.183, 18.633], [2.709, 4.233, 22.542], [5.518, 7.701, 17.348], [1.333, 4.232, 21.072], [0.211, 9.482, 20.775], [7.99, 5.975, 20.581], [7.985, 9.477, 20.58], [1.659, 4.314, 18.852], [3.995, 9.48, 22.172], [6.86, 7.665, 18.947], [5.464, 5.981, 20.774], [5.149, 7.73, 22.593], [6.873, 4.36, 18.807], [2.737, 9.48, 20.589], [5.703, 4.231, 17.023], [7.032, 6.122, 16.753], [0.415, 4.282, 17.091], [6.941, 2.552, 16.903], [7.955, 7.729, 22.533], [6.941, 0.81, 19.028], [5.512, 7.63, 15.083], [1.332, 7.733, 21.073], [1.587, 7.625, 18.905], [2.704, 0.73, 22.543], [0.447, 7.667, 17.179], [9.732, 5.988, 16.992], [4.001, 5.98, 22.17], [10.144, 0.1, 15.308], [6.584, 4.231, 21.067], [4.113, 7.781, 18.837], [10.396, 7.733, 22.597], [5.151, 4.23, 22.594], [2.707, 7.733, 22.545], [6.708, 9.407, 16.95], [1.735, 2.46, 16.899], [9.244, 9.48, 22.164], [2.741, 5.984, 20.588], [0.213, 2.482, 20.776], [5.46, 9.482, 20.777], [3.989, 0.672, 18.139], [9.245, 2.481, 22.165], [2.928, 9.494, 18.41], [0.401, 0.889, 17.01], [5.147, 0.731, 22.596], [2.944, 2.296, 18.508], [7.954, 0.733, 22.529], [10.394, 0.731, 22.593], [1.612, 6.317, 14.243], [3.913, 8.825, 16.619], [7.956, 4.233, 22.542], [0.572, 4.674, 15.035], [6.577, 0.732, 21.064], [7.987, 2.489, 20.581], [7.93, 9.588, 18.508], [0.216, 5.983, 20.78], [10.398, 4.229, 22.595], [9.308, 8.049, 18.286], [1.33, 0.732, 21.072], [9.245, 5.979, 22.167], [4.526, 5.945, 17.086], [9.291, 0.605, 18.165], [6.579, 7.732, 21.063], [3.18, 5.178, 14.205], [3.019, 5.962, 18.457], [4.202, 3.823, 18.25], [4.648, 10.092, 14.48], [2.739, 2.478, 20.59], [8.31, 5.969, 18.451], [5.461, 2.482, 20.776], [8.229, 2.46, 18.392], [9.699, 2.643, 16.63], [4.241, 3.808, 13.497], [5.25, 3.383, 15.18], [6.309, 0.765, 15.363], [2.908, 7.896, 14.349], [9.464, 3.305, 14.008], [8.317, 5.304, 14.304], [7.443, 6.869, 14.799], [10.327, 2.871, 12.028], [1.504, 0.752, 18.948], [1.794, 6.116, 16.828], [0.296, 7.947, 15.033]]}, "structure_after_r2SCAN": {"cell_angstrom": [10.5, 10.5, 28.0], "elements": "O O O O O O O O Si O Si O O O Si O Si O O Si O Si O O Si Si Si O O O Si O O O Si O Si O O O Si O O O O O O O O Si Si Si Si O Si O O O O Si O O Si O Si O Si O O O Si Si Hf O O Hf Hf O O O O Hf O O O O O Hf O Hf O O O O Hf O O Hf O Hf O Hf O O O O O O Hf O O O O Hf Hf Hf O Hf O O Hf O O O Hf O Hf O O O Hf Hf O O Hf O Hf O O O Hf O Hf O Zr O La O La O Zr O O O O", "tags": "00101010110110110010100000011110010101010110100010100010111100111010101121212222121221211112112121121212221122221211212211212212212211211112121111111111111", "positions_angstrom": [[5.346, 7.885, 5.722], [6.791, 5.822, 6.123], [7.752, 8.712, 12.224], [0.037, 2.566, 6.938], [5.057, 4.68, 11.738], [3.437, 4.273, 8.357], [6.806, 6.462, 12.234], [1.665, 0.792, 5.97], [3.644, 9.03, 11.336], [7.404, 1.553, 10.683], [1.586, 2.216, 6.732], [7.179, 5.071, 10.009], [10.058, 7.843, 11.087], [2.336, 8.826, 7.469], [8.424, 0.914, 9.576], [1.585, 3.291, 10.042], [7.77, 0.373, 6.571], [4.191, 5.452, 6.099], [7.424, 3.75, 12.231], [1.474, 7.513, 7.945], [5.469, 1.991, 12.326], [8.383, 5.905, 6.392], [7.542, 0.557, 8.166], [5.347, 9.317, 7.919], [9.937, 8.491, 6.182], [5.214, 8.133, 9.033], [2.143, 9.734, 6.107], [1.795, 9.893, 16.772], [4.989, 8.435, 12.12], [3.896, 8.414, 9.864], [9.217, 9.142, 11.529], [5.153, 6.782, 8.118], [8.458, 3.424, 8.258], [3.069, 2.455, 12.646], [2.932, 2.97, 9.172], [3.752, 0.118, 11.388], [5.375, 6.476, 6.521], [8.782, 8.799, 14.768], [8.534, 5.994, 8.017], [2.104, 8.657, 11.601], [9.028, 3.075, 6.76], [7.746, 1.573, 13.514], [9.802, 4.527, 10.058], [8.937, 9.77, 6.272], [1.356, 6.303, 12.194], [9.098, 7.178, 5.646], [3.725, 9.862, 5.666], [1.899, 6.135, 7.165], [8.882, 9.985, 10.215], [8.52, 4.809, 9.128], [6.444, 7.949, 11.619], [2.922, 4.879, 6.926], [5.168, 9.394, 6.29], [10.449, 7.977, 7.637], [10.17, 9.505, 14.312], [0.84, 8.941, 5.403], [6.494, 8.023, 10.018], [9.805, 1.801, 9.62], [10.054, 9.835, 12.721], [4.474, 8.918, 14.651], [6.382, 10.398, 5.857], [2.355, 1.893, 8.119], [1.142, 7.428, 11.07], [4.058, 2.343, 10.125], [7.092, 2.117, 12.166], [8.192, 1.866, 6.063], [4.014, 1.67, 11.605], [2.261, 3.598, 6.134], [1.532, 7.137, 9.523], [8.988, 4.465, 5.908], [0.025, 3.07, 10.449], [6.602, 4.965, 11.504], [4.469, 2.872, 21.822], [9.808, 4.562, 18.33], [3.18, 4.625, 22.192], [5.951, 8.055, 17.016], [1.803, 4.624, 20.723], [0.681, 9.874, 20.426], [8.461, 6.367, 20.232], [8.455, 9.869, 20.231], [2.113, 4.678, 18.524], [4.466, 9.872, 21.823], [7.305, 8.034, 18.607], [5.934, 6.373, 20.425], [5.62, 8.122, 22.244], [7.289, 4.739, 18.488], [3.207, 9.872, 20.24], [6.11, 4.623, 16.731], [7.407, 6.473, 16.421], [0.808, 4.63, 16.819], [7.454, 3.047, 16.488], [8.425, 8.121, 22.184], [7.361, 1.216, 18.646], [5.861, 7.97, 14.776], [1.802, 8.125, 20.724], [2.051, 8.01, 18.56], [3.174, 1.122, 22.194], [0.854, 8.042, 16.878], [10.158, 6.362, 16.711], [4.471, 6.372, 21.82], [10.48, 0.394, 15.078], [7.054, 4.624, 20.718], [4.569, 8.162, 18.513], [10.866, 8.125, 22.248], [5.622, 4.623, 22.245], [3.177, 8.125, 22.196], [7.061, 9.788, 16.682], [2.162, 2.824, 16.56], [9.714, 9.872, 21.815], [3.211, 6.376, 20.239], [0.684, 2.874, 20.426], [5.93, 9.874, 20.428], [4.437, 1.093, 17.651], [9.716, 2.873, 21.816], [3.386, 9.872, 18.056], [0.84, 1.222, 16.721], [5.617, 1.124, 22.247], [3.38, 2.71, 18.147], [8.424, 1.125, 22.18], [10.864, 1.123, 22.244], [1.9, 6.524, 14.106], [4.324, 9.182, 16.302], [8.427, 4.626, 22.193], [0.84, 4.885, 14.8], [7.047, 1.124, 20.715], [8.458, 2.881, 20.232], [8.364, 9.966, 18.171], [0.686, 6.375, 20.431], [10.868, 4.622, 22.246], [9.741, 8.445, 17.977], [1.801, 1.124, 20.722], [9.716, 6.371, 21.818], [4.908, 6.312, 16.742], [9.758, 0.949, 17.909], [7.05, 8.124, 20.714], [3.481, 5.417, 14.081], [3.443, 6.345, 18.114], [4.655, 4.226, 18.01], [4.842, 10.381, 14.121], [3.209, 2.87, 20.241], [8.711, 6.356, 18.105], [5.931, 2.874, 20.427], [8.666, 2.837, 18.041], [10.128, 2.949, 16.415], [4.282, 3.861, 13.425], [5.327, 3.523, 15.121], [6.187, 1.128, 15.435], [3.227, 8.104, 14.12], [9.541, 3.447, 13.967], [8.582, 5.532, 14.076], [7.749, 7.168, 14.379], [10.329, 2.818, 12.002], [2.003, 1.129, 18.606], [2.176, 6.459, 16.492], [0.698, 8.287, 14.764]]}, "run_times": ["melt and quench of 2 cells with the learned potential PET-MAD, 64 runs (155 atoms): 3,767 to 5,596 s each on 4 vCPUs (AMD EPYC, Intel Xeon).", "r²SCAN relaxation, 128 runs (155 atoms): 109 to 782 s each on 16 vCPUs (AMD EPYC, Intel Xeon).", "HSE06 single point, 3 runs (155 atoms): 532 to 714 s each on 16 vCPUs (AMD EPYC, Intel Xeon)."]}